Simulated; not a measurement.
{"what": "Modifying a surface, as before an etch: added HF, on bare hexagonal La₂O₃(0001)", "coverage": "4 HF molecules in the cell, which is 3.3 per nm², or 4/9 for each (1×1) cell of the unreconstructed face", "series": "The coverage changes, through 1, 2, 4, 7, 9 and 14 in the cell.", "method": "Plane-wave PAW DFT in our DFT code, with a smooth cutoff centred on 570 eV, a Γ-centred 2×2 mesh, a dipole correction, and Gaussian smearing of 0.02 eV, extrapolated to zero. Slabs and gases were relaxed in r²SCAN+rVV10. RPBE, rev-vdW-DF2 and HSE06 are single points on the r²SCAN+rVV10 structures and lattice, and of those only rev-vdW-DF2 has dispersion. The cell keeps the untreated lattice, so a modified layer can be strained. Energies have no zero-point, thermal or spin–orbit terms, and none is a barrier. Each slab's energy had a search for lower electronic states, spin-polarised ones included (a lighter one in HSE06). Each gas is the lowest of a few shapes, in each functional's own lowest spin, which needn't be the measured ground state.", "starting_surface": "La₃₆O₅₄, over 120.3 Å². The slab was cut from the bulk crystal, with 2 layers of five planes, of which the lowest is held. Its back is bare and relaxed.", "search": "Basin hopping with short anneals, on the learned potentials PET-MAD-XS and PET-MAD-S (1.6), which have no spin, tried 7,799 structures, with the added atoms on the surface, in its bonds and beneath it. From the lowest, 400 more were tried on another learned potential. The lowest structures at a neighbouring coverage (after a further search) and with other added elements were also tried here, first on a learned potential. The structure shown was missed by this coverage's own search, and found by a further search from a neighbouring coverage's lowest. The surface's own atoms could move, but none was added or lost. A structure didn't count if a molecule had come off (but for a hydride that hydrogen bonds hold), if two like added atoms had bonded, if one lay among the held atoms, or if it stood over 6 Å above the starting top. DFT calculated 24 of them and relaxed 15, with PET-MAD-S choosing the optimiser's steps. The lowest in this cell needn't be the real surface's form, nor one that it can reach.", "known_errors": "This surface's values haven't been checked against measurements. On elemental metals, r²SCAN+rVV10 overbound 14 measured adatoms by a mean 12% of their bonds (0.41 eV), and RPBE erred by 5%. Against nine measured enthalpies of reactions among main-group gases, the bare electronic energies were off by a mean 2% (0.16 eV) in r²SCAN+rVV10, 8% in RPBE, 5% in rev-vdW-DF2 and 2% in HSE06. Against four of tungsten's fluorides, which also lack spin–orbit coupling, r²SCAN+rVV10 overbound by a mean 7% (0.9 eV). Removal energies haven't been checked against measurements, and aren't etch rates. They can jump by several eV between coverages, with how well the hole heals. Of about 1,600 whose remaining atoms another calculation also reached, a fifth were over 10% lower with the rest in its lowest known form. RPBE's removal energies can be far below the others'. In one test each on Si, TiN and HfO₂, relaxing the slabs in RPBE at its own volume raised them by 1, 5 and 19% (up to 0.65 eV), which closed under a fifth of that difference. A second search, twice as hard and from another seed, ended over 0.05 eV a cell above or below the first in 3 of 78 plain overlayers, and in 33 of 76 rebuilt layers. Those 33 differed by a median 3% of the mean reaction energy (0.04 eV), and four by over 10%. On the same structures and one k-point, VASP differed from our DFT code by a mean 0.7% in both 173 reaction energies (0.01 eV) and 100 removal energies (0.03 eV). Lower structures can still have been missed. A rebuilt layer's shift of levels depends on the structure that its search ended in, which all the methods share. In 76 such layers a second search moved it by a mean 22% (0.24 eV) in r²SCAN+rVV10, and by up to 2 eV, with a change of sign. It moved 78 plain overlayers' shifts by a mean 4%, and seven of those by 0.05 to 0.5 eV.", "lowest_structure_in_r²SCAN+rVV10": "Back bonds broken in the cell: 21. Added atoms that lie beneath a neighbour, other than H on N, O or a halogen: 3. Atoms other than H, N, O, S and halogens that lie over 1.2 Å from the starting places that they best match: 9 La (up to 2.6 Å). With so many moved, another matching of the atoms could give far fewer broken and new bonds. Still whole: 0 of the 4 HF. New bonds among the surface's own atoms: 4 La–O.", "reaction_energies_eV (negative is downhill)": [{"reaction": "HF(g) → HF(surface, split or whole)", "mean_from_the_starting_surface": {"r²SCAN+rVV10": -2.32, "RPBE": -2.11, "rev-vdW-DF2": -2.15, "HSE06": -2.42}, "methods_on_its_sign": "they agree", "mean_from_2_to_4_in_the_cell": {"r²SCAN+rVV10": -2.74, "RPBE": -2.91, "rev-vdW-DF2": -2.65, "HSE06": -3.11}}], "taking_off_an_atom": {"about": "The energy to take one atom of the surface into the gas, alone or with ligands from within 5 Å. PET-MAD-S ranked up to 12 unlike atoms that have enough within that reach, mostly with only their own and the nearest others, and DFT relaxed what the easiest of those left behind. That had no further search, so each value is an upper bound on its reaction's energy in this cell. A lone atom was taken from a modified site. Bonds and moves are net changes, since a like atom can drop into the hole. Only these products were tried.", "from_this_surface": [{"leaves_as": "LaF₃(g)", "its_unpaired_electrons_in_r²SCAN+rVV10": 0, "energy_eV": {"r²SCAN+rVV10": 8.93, "RPBE": 5.87, "rev-vdW-DF2": 8.09, "HSE06": 7.58}, "methods_on_the_sign": "they agree", "bonds_cut": {"La–O": 5, "La–F": 10}, "its_ligands": "It had 1 of its 3 ligands, and took 2 from other atoms.", "atoms_tried": 4, "largest_move_of_the_rest_Å": 1.07, "with_the_rest_in_its_lowest_known_form": {"about": "Another calculation reached a lower structure of the remaining atoms, by taking LaF₃ off the surface with added HF (4 in the cell), in another structure of that surface. Getting there from this one may take several hops, which weren't calculated.", "energy_eV": {"r²SCAN+rVV10": 7.64, "RPBE": 6.82, "rev-vdW-DF2": 7.21, "HSE06": 7.53}}}, {"leaves_as": "H₂O(g)", "its_unpaired_electrons_in_r²SCAN+rVV10": 0, "energy_eV": {"r²SCAN+rVV10": 2.55, "RPBE": 1.85, "rev-vdW-DF2": 2.32, "HSE06": 2.24}, "methods_on_the_sign": "they agree", "bonds_cut": {"La–O": 3, "O–H": 1}, "its_ligands": "It had 1 of its 2 ligands, and took 1 from other atoms.", "atoms_tried": 10, "largest_move_of_the_rest_Å": 0.29, "with_the_rest_in_its_lowest_known_form": {"about": "Another calculation reached a lower structure of the remaining atoms, by taking H₂O off the surface with added HF (4 in the cell), in another structure of that surface. Getting there from this one may take several hops, which weren't calculated.", "energy_eV": {"r²SCAN+rVV10": 2.27, "RPBE": 3.51, "rev-vdW-DF2": 2.39, "HSE06": 2.97}}}]}, "the_modified_layer": {"about": "All in r²SCAN+rVV10, as means over each group. For the surface's own atoms, two numbers are the values before and after the modification. Bonds are judged by distance. A back bond joins two of the starting surface's atoms, other than H and terminal groups, and counts as broken once it's 25% longer or another atom has gone into it. ICOHP (more negative for a stronger covalent bond, and not a bond energy) and the bond order ICOBI come from our DFT code's own, still provisional projection, and compare only between bonds of the same elements. Bader's charges are left out where their basins are in doubt. Löwdin's depend on the projection, and show only trends. An H on an anion can lie near enough to La to count as bonded to it, here and in the removals, which is only a contact.", "added_atoms": [{"atoms": "3 F, bonded to 4 La, with at least one of those over 0.6 Å above it", "height_over_those_Å": 0.0, "Bader_charge_e": -0.83, "Löwdin_charge_e": -0.43, "F–La": {"length_Å": 2.557, "range_Å": [2.38, 2.68], "ICOHP_eV": -2.14, "ICOBI": 0.23}}, {"atoms": "1 F, bonded to 3 La", "height_over_those_Å": 1.19, "Bader_charge_e": -0.84, "Löwdin_charge_e": -0.51, "F–La": {"length_Å": 2.549, "ICOHP_eV": -2.35, "ICOBI": 0.27}}, {"atoms": "4 H, bonded to 1 O", "height_over_those_Å": 0.94, "Bader_charge_e": 0.54, "Löwdin_charge_e": 0.38, "H–O": {"length_Å": 0.962, "ICOHP_eV": -9.41, "ICOBI": 0.84}}], "lowest_and_highest_added_atom_over_the_starting_top_Å": [-2.42, 2.3], "mean_distance_to_the_nearest_like_added_atom_Å": {"H": 3.87, "F": 4.13}, "the_surface's_atoms": [{"atoms": "11 La, bonded to 1 F of the added atoms", "rise_Å": 0.28, "Bader_charge_e": [2.08, 2.12], "change_of_Löwdin_charge_e": 0.01, "back_bonds_an_atom": {"before": 6.5, "kept": 5.4, "broken": 1.1, "new": {"O": 0.2}}, "kept_back_bonds": {"to": "O", "length_Å": [2.49, 2.431], "ICOHP_eV": [-3.4, -3.64], "ICOBI": [0.499, 0.516]}}, {"atoms": "2 La, bonded to 2 F of the added atoms", "rise_Å": 0.66, "Bader_charge_e": [2.09, 2.15], "change_of_Löwdin_charge_e": 0.04, "back_bonds_an_atom": {"before": 6.0, "kept": 4.5, "broken": 1.5}, "kept_back_bonds": {"to": "O", "length_Å": [2.514, 2.444], "ICOHP_eV": [-3.39, -3.75], "ICOBI": [0.517, 0.552]}}, {"atoms": "4 O, bonded to 1 H of the added atoms", "rise_Å": 1.14, "Bader_charge_e": [-1.38, -1.32], "change_of_Löwdin_charge_e": -0.09, "back_bonds_an_atom": {"before": 3.0, "kept": 3.0}, "kept_back_bonds": {"to": "La", "length_Å": [2.347, 2.622], "ICOHP_eV": [-4.56, -2.42], "ICOBI": [0.679, 0.326]}}], "broken_back_bonds_in_the_cell": 21}, "levels_eV": {"about": "The edges are the highest filled and lowest empty levels on the mesh, from the vacuum over the top face. The whole slab's are often states of its untreated back, so the upper half's take only levels with a third or more of their weight above about the starting slab's middle, and can jump by 1 eV or more as a level crosses that share. They are a thin slab's, which may be surface states, and aren't the bulk's ionisation energy or electron affinity.", "edges": {"r²SCAN+rVV10": {"before": {"whole_slab": [-5.77, -1.34], "upper_half": [-5.77, -1.35]}, "after": {"whole_slab": [-4.51, -1.05], "upper_half": [-4.54, -1.05]}}, "HSE06": {"before": {"whole_slab": [-6.39, -1.05], "upper_half": [-6.39, -1.05]}, "after": {"whole_slab": [-5.08, -0.92], "upper_half": [-5.12, -0.92]}}}, "rise_of_the_vacuum_level_over_the_held_atoms'_potential": {"r²SCAN+rVV10": -1.27, "RPBE": -1.15, "rev-vdW-DF2": -1.24, "HSE06": -1.33}}, "other_structures": {"others_that_r²SCAN+rVV10_relaxed_to_within_0.01_to_0.2_eV_a_cell": 3, "some_with_other_sites_or_bonds (which needn't be the next lowest)": [{"r²SCAN+rVV10_energy_above_this_one_eV_a_cell": 0.19, "added_atoms": "4 F bonded to 3 La; 3 H bonded to 1 O; 1 H bonded to 1 La and 1 O. Broken bonds of the surface's own: 9. New ones: 10."}]}, "structure": {"about": "Relaxed in r²SCAN+rVV10, in Cartesian Å, and without its 45 deepest atoms.", "cell": [[11.786, 0.0, 0.0], [-5.893, 10.207, 0.0], [0.0, 0.0, 30.0]], "added": ["H 0.05 4.55 14.57", "H -2.13 7.79 14.48", "H 6.19 8.13 14.20", "H 6.30 1.37 14.14", "F 1.91 1.14 13.40", "F 3.99 8.66 11.22", "F 5.56 5.93 11.22", "F 9.66 3.31 9.86"], "others": ["O 0.06 4.57 13.61", "O -1.98 7.90 13.54", "O 5.95 7.97 13.28", "O 3.99 4.51 13.23", "O 1.98 8.00 13.22", "O 6.07 1.24 13.22", "La 3.78 6.72 12.69", "O 7.87 4.43 12.57", "O 9.73 1.20 12.56", "La 2.08 3.44 12.36", "La 0.09 6.88 12.35", "La -1.99 10.20 12.32", "La -1.80 3.50 12.20", "La 2.00 10.05 12.08", "La 5.77 3.51 12.08", "La -3.79 6.76 11.95", "La 0.03 0.15 11.95", "O -3.70 9.20 11.30", "O 1.99 5.67 11.29", "O 3.74 2.12 11.28", "O -0.25 8.99 11.28", "O 0.28 2.51 11.25", "O -1.62 5.80 11.25", "O 7.88 0.12 9.85", "O 6.01 3.36 9.85", "O 5.81 10.20 9.75", "O 7.81 6.73 9.75", "La -4.06 9.00 8.78", "La 4.02 2.31 8.75", "La 0.08 9.12 8.75", "La -0.03 2.18 8.74", "La -2.06 5.69 8.74", "La 1.94 5.65 8.72", "La 3.92 9.20 8.69", "La 6.00 5.60 8.69", "La 7.80 2.23 8.64", "O 0.05 4.56 8.17", "O 2.05 1.19 8.15", "O -1.88 7.98 8.15", "O 1.93 7.85 8.14", "O 3.83 4.55 8.14", "O 5.79 7.88 8.02", "O 5.79 1.08 8.01", "O 9.83 1.17 7.94", "O 7.89 4.52 7.94"]}, "run_times": ["r²SCAN+rVV10 relaxation of the starting surface in our DFT code, with other functionals' single points (90 atoms): 2,592 s on 16 vCPUs (Intel Xeon).", "r²SCAN+rVV10 relaxations of a gas in our DFT code, with other functionals' single points, 3 runs (2 to 4 atoms): 230 to 1,851 s each on 8 vCPUs (AMD EPYC, Intel Xeon).", "relaxations with the treatment undone, on the learned potential PET-MAD-S (1.6): 26 s on 16 vCPUs (AMD EPYC).", "HSE06 single points in our DFT code, from r²SCAN+rVV10's states, 2 runs (90 to 98 atoms): 48 to 97 s each on one H100.", "basin hopping on the learned potentials PET-MAD-XS and PET-MAD-S (1.6), 3 runs (98 atoms): 1,414 to 2,016 s each on 16 vCPUs (AMD EPYC).", "random changes to structures, with no calculation, 2 runs: 6 to 8 s each on 4 vCPUs (Intel Xeon).", "relaxations with a learned potential, and not DFT, 6 runs (98 atoms): 1 to 34 s each on one shared H100.", "r²SCAN+rVV10 relaxations of a coverage's candidates in our DFT code, with other functionals' single points, 2 runs (98 atoms): 778 to 3,567 s each on 16 vCPUs (AMD EPYC, Intel Xeon).", "r²SCAN+rVV10 relaxations of the surfaces that products leave behind, in our DFT code, with other functionals' single points (94 atoms): 3,424 s on 16 vCPUs (Intel Xeon 6975P-C)."]}